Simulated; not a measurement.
{"formula": "Ba2Ni2In3", "space_group": "C2/m", "property": "optical response and colour of a metal", "method": {"name": "r²SCAN", "program": "dft", "known_error": "In our tests on 21 metals, its reflectance near 633 nm missed the measured one by 4 percentage points in the median, but by 19 to 28 in copper, TiN and AuAl₂, and in an earlier test by 38 in VN."}, "notes": ["The spectrum is that of independent particles, without local fields or spin–orbit coupling. The free electrons' damping isn't calculated, but taken as 0.1 eV. The transitions between bands are smeared by 0.1 eV, and their lifetimes, which would smooth peaks and dips, are left out.", "A reflectance is a flat surface's at normal incidence, and the colour is that of its mirror reflection in daylight. They and ε are means over polarisations. The film is free-standing and has that mean ε, and the sunlight is AM1.5G. The sphere is far smaller than the wavelength, and a value for a range is a mean over photon energy.", "The lowest plasmon is taken as the first energy at which ε₁ rises through zero with an ε₂ under 2, or under 5 if that zero is sharp. The strongest peak of energy loss can lie far higher. Over 8 eV ε₁ often grazes zero, so the plasmon can be many eV wide, and another zero could have counted. Its energy hasn't been tested against measurement."], "structure": {"cell": {"a": 11.989, "b": 4.4, "c": 8.098, "beta": 122.4}, "sites": [["Ba", "4i", 0.3656, 0, 0.2316], ["Ni", "4i", 0.3836, 0, 0.803], ["In", "2a", 0, 0, 0], ["In", "4i", 0.1546, 0, 0.4407]], "relaxed_in": "r²SCAN", "starting_structure": "a calculated one from the Alexandria database"}, "values": {"unscreened_plasma_energy_of_free_electrons_eV": 3.1, "least_unscreened_plasma_energy_over_polarisations_eV": 2.57, "polarisation_of_plasmon_and_onset": "in the direction in which the crystal conducts best", "lowest_plasmon_eV": 10.18, "interband_onset_eV": null, "reflectance_percent": {"450 nm": 46, "550 nm": 53, "633 nm": 52, "650 nm": 51}, "permittivity_at_633_nm": {"ε1": -0.19, "ε2": 17}, "interband_ε2": {"0.5 eV": 58, "0.75 eV": 35, "1 eV": 24, "1.25 eV": 21, "1.5 eV": 19, "2 eV": 17, "3 eV": 10, "5 eV": 5.9}, "plasmonic_quality_−ε1/ε2_at_633_nm": 0.01, "colour_CIELAB": {"L*": 77, "a*": 0, "b*": 5, "C*": 5}, "sunlight_absorbed_by_an_opaque_piece_percent": 45, "daylight_through_a_10_nm_film_percent": 30, "width_of_hyperbolic_range_eV": 0.0, "absorption_of_a_small_sphere_in_water_um2_per_um3": {"400 to 700 nm": 21, "700 to 1350 nm": 7.1}, "mean_interband_ε2_from_800_to_2500_nm": 29}, "ground_state": {"method": "r²SCAN", "program": "dft", "energy_above_hull_meV_per_atom": 147, "magnetic_order": "none"}, "notes_on_the_results": {"notes": ["The free electrons' plasma energy is 3.10 eV (3.7 along b, 3.0 at 19° from c and 2.6 at 13° from a). The plasmon is given for light polarised in the direction in which the crystal conducts best. With the transitions between bands, the lowest plasmon lies at 10.18 eV, where that polarisation's ε₁ rises through zero and ε₂, with the free electrons' part, is 0.62.", "For light polarised in the direction in which the crystal conducts best, the ε₂ of the transitions between bands is already over 1 at 0.3 eV, the lowest energy that is looked at, so no onset is given. A clear window, in which it stays under 1 just above the plasmon, is looked for only where the plasmon lies under 5 eV.", "At 633 nm, by axis, ε is −3.7 + 17i along b, 0.27 + 14i at 9° from a and 2.8 + 21i nearly perpendicular to the ab plane. Depending on the polarisation, the reflectance runs from 46 to 55%, a contrast of 9 points.", "The absorption of a small sphere of it in water has no strong, clear peak between 0.5 and 5 eV, but rises to 84 μm² per μm³ by 5 eV. The sphere's plasmon needs ε₁ near −3.5 and a small ε₂.", "From 2.39 eV to 5.27 eV, ε₁ is negative for one polarisation and positive for another, and that is the widest of several such stretches. But to count as hyperbolic it has to be larger in size than ε₂ in both, and no such range is 0.05 eV wide. Within that stretch it comes nearest at 4.88 eV, where ε is −3.5 + 5.4i at 47° from c and 1.5 + 6.7i at 15° from a."]}, "run_times": {"this_property": ["r²SCAN single point with independent-particle optics (7 atoms, 360 k-points, 119 bands, k·p interpolation between the k-points): 2.5 min on 4 vCPUs (AMD EPYC)."]}}